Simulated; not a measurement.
{"material": "amorphous Nb₅₃La₄₇ oxide", "family": "optical oxide films and glasses", "design": {"base": "Nb", "second": "La", "second_percent": 47, "third": null, "third_percent": 0, "fourth": null, "fourth_percent": 0}, "nominal_atomic_percent": {"La": 15.51, "Nb": 17.49, "O": 67.0}, "method": "One cell of this glass, which learned potentials quenched from the melt and DFT then relaxed. One cell's values scatter about the glass's. Springs kept the hot anions from pairing. So fast a quench leaves more disorder than a real glass has, and the composition may really crystallise or unmix. VASP then calculated the cells in r²SCAN+rVV10 at one k-point, without spin. A cell counts as relaxed if no force is over 0.15 eV/Å. A learned potential proposes how the ions follow a strain or a field, and directions in which it slides are pinned. That can leave one cell's modulus a fifth too high. The moduli are Voigt's averages, an upper bound. Neighbours are counted within 1.32 times the cation's usual distance to its three nearest anions, and their means are over the cations. The mean bond length averages each kind of bond's median. The formation energy is from the elements' crystals and molecules, whose runs had their own cutoff and k-meshes, with no correction. The electrons' responses are plain r²SCAN's. The spectrum is of independent electrons on a finer mesh, with the empty bands raised by HSE06's shift. Tauc's line is fitted where α is 30,000 to 200,000 per cm, and no gap is given where it ends well below the cells' lowest transitions. The index is at 633 nm, from ε∞ in a finite field, with that spectrum's dispersion.", "check_against_measurements": {"summary": "Against measurements on dense films and bulk glasses of oxides and oxynitrides, this method's mean error, and its root-mean-square error in a change, were: density 1% low and 5% (45 cases); Young's modulus 18% low and 21% (29 cases); index 1% high and 3% (34 cases); dielectric constant κ 3% low and 37% (76 cases); Tauc gap 13% low and 23% (31 cases, and 1 with no value). Over amorphous materials of all sorts, they were 1% high and 2% for 50 bond lengths, and 1% high and 13% for 53 coordination numbers. No formation energy or thermal conductivity was compared.", "properties": {"density": {"bar": "met", "least_change_taken_as_resolved": "12%"}, "Young's modulus": {"bar": "missed, with an error in a change of 21% (23% among films), against a bar of 11% and 64% for predicting no change", "least_change_taken_as_resolved": "26%"}, "refractive index": {"bar": "missed, with an error in a change of 4.1% among films, against a bar of 3.5% and 19% for predicting no change", "least_change_taken_as_resolved": "7%"}, "dielectric constant κ": {"bar": "missed, with an error in a change of 37% (45% among films), against a bar of 15% and 90% for predicting no change", "least_change_taken_as_resolved": "57%"}, "Tauc gap": {"bar": "missed, with an error in a change of 23%, against a bar of 9% and 39% for predicting no change", "least_change_taken_as_resolved": "26%"}, "mean bond length": {"bar": "missed, with an error in a change of 2.7% among films, against a bar of 2% and 22% for predicting no change", "least_change_taken_as_resolved": "4%"}, "mean coordination number": {"bar": "missed, with an error in a change of 13% (15% among films), against a bar of 10% and 69% for predicting no change", "least_change_taken_as_resolved": "17%"}}}, "known_limit": "In the comparison with measurements, five of nine films with much La or Zr had a calculated κ of 1.6 to 1.8 times the measured one, though two of LaLuO₃ had a third too little. So a rise in κ that comes from adding either may not be real.", "atoms_in_the_cell": {"La": 15, "Nb": 17, "O": 65}, "density_g_per_cm3": 5.755, "youngs_modulus_gpa": 96.511, "mean_coordination": 6.938, "mean_bond_length_angstrom": 2.274, "formation_energy_ev_per_atom": -3.361, "bulk_modulus_gpa": 92.291, "shear_modulus_gpa": 36.4, "failures": [], "structure_from_the_learned_potential": {"cubic_cell_side_angstrom": 11.126, "positions_angstrom": {"La": [[6.576, 4.139, 2.525], [5.36, 7.605, 8.445], [8.302, 10.193, 1.207], [4.389, 4.993, 5.809], [6.674, 1.766, 5.985], [0.525, 5.3, 7.033], [6.79, 4.2, 8.932], [1.613, 1.077, 5.188], [9.458, 7.576, 9.308], [2.948, 6.807, 2.685], [1.639, 1.979, 1.383], [9.879, 6.348, 2.833], [9.258, 3.185, 0.169], [8.92, 9.889, 4.927], [3.863, 9.592, 0.467]], "Nb": [[4.667, 1.313, 2.77], [9.756, 2.009, 7.626], [9.774, 3.055, 4.242], [8.197, 5.469, 5.944], [3.827, 10.863, 7.874], [0.169, 9.706, 7.354], [0.43, 9.625, 2.427], [4.963, 9.917, 4.991], [6.837, 6.674, 0.201], [6.413, 7.499, 3.418], [0.651, 5.545, 0.042], [3.334, 2.824, 8.27], [7.398, 10.693, 8.889], [2.664, 8.003, 6.104], [11.1, 10.826, 10.359], [3.88, 4.871, 10.979], [5.615, 1.491, 10.782]], "O": [[2.512, 3.831, 6.858], [6.516, 5.662, 6.844], [2.482, 1.24, 7.603], [9.839, 10.559, 2.881], [9.107, 3.713, 2.56], [10.136, 4.882, 4.971], [9.352, 5.812, 7.424], [4.758, 10.625, 3.112], [4.384, 9.17, 6.786], [10.931, 10.854, 5.844], [4.168, 1.189, 9.358], [3.048, 1.93, 3.357], [8.254, 6.89, 4.771], [6.661, 10.746, 5.021], [7.283, 1.83, 9.892], [5.549, 2.491, 3.976], [4.108, 0.348, 5.739], [7.33, 8.979, 8.339], [5.431, 7.834, 10.782], [9.688, 8.866, 7.071], [1.681, 11.112, 10.929], [10.109, 3.027, 9.072], [5.935, 8.211, 5.122], [5.755, 0.085, 7.798], [5.146, 3.262, 10.522], [0.41, 3.729, 0.294], [0.262, 2.466, 3.582], [0.86, 5.974, 1.98], [2.56, 6.253, 0.02], [0.873, 7.776, 6.732], [7.476, 6.318, 2.196], [6.312, 1.761, 1.512], [3.274, 8.809, 4.466], [0.241, 9.152, 9.226], [3.726, 9.595, 9.213], [8.832, 1.55, 4.787], [7.657, 4.027, 4.804], [7.697, 8.888, 3.05], [3.556, 6.744, 7.182], [10.657, 9.464, 0.669], [1.398, 11.076, 3.029], [2.582, 3.691, 9.693], [8.927, 10.398, 9.982], [8.126, 8.04, 0.305], [2.079, 8.741, 1.685], [6.198, 10.688, 10.582], [4.768, 5.422, 9.306], [5.084, 8.115, 2.32], [10.374, 1.074, 0.333], [10.923, 2.671, 6.324], [2.435, 6.355, 4.982], [0.388, 6.032, 9.313], [8.385, 0.51, 7.481], [11.06, 8.299, 3.628], [5.047, 3.157, 7.428], [4.004, 0.944, 0.939], [3.219, 3.777, 1.25], [10.924, 0.398, 8.459], [2.108, 9.941, 6.861], [5.316, 5.798, 3.831], [7.349, 6.467, 9.491], [5.162, 5.626, 1.035], [7.424, 4.642, 0.155], [8.229, 3.131, 7.217], [9.974, 5.993, 0.333]]}}, "structure_relaxed_by_dft": {"cubic_cell_side_angstrom": 11.071, "positions_angstrom": {"La": [[6.464, 4.191, 2.53], [5.367, 7.584, 8.326], [8.234, 10.15, 1.251], [4.295, 4.822, 5.774], [6.614, 1.748, 5.906], [0.544, 5.26, 7.068], [6.809, 4.145, 8.83], [1.585, 1.08, 5.175], [9.374, 7.54, 9.297], [2.993, 6.849, 2.626], [1.468, 1.847, 1.339], [9.715, 6.444, 2.852], [9.108, 3.156, 0.209], [8.842, 9.909, 4.915], [3.762, 9.671, 0.294]], "Nb": [[4.452, 1.662, 2.7], [9.763, 1.995, 7.562], [9.686, 3.059, 4.197], [8.152, 5.36, 5.964], [3.801, 10.768, 7.734], [0.194, 9.604, 7.283], [0.429, 9.58, 2.418], [4.921, 9.943, 4.742], [6.715, 6.675, 0.192], [6.462, 7.511, 3.496], [0.542, 5.48, 0.113], [3.418, 2.725, 8.466], [7.376, 10.663, 8.795], [2.704, 7.92, 6.005], [10.964, 10.735, 10.285], [4.041, 4.669, 11.017], [5.655, 1.44, 10.799]], "O": [[2.514, 3.868, 7.165], [6.439, 5.596, 6.819], [2.52, 1.246, 7.545], [9.84, 10.585, 2.852], [8.987, 3.716, 2.529], [10.064, 4.856, 4.971], [9.273, 5.744, 7.467], [4.434, 10.887, 3.063], [4.381, 9.091, 6.581], [10.838, 10.857, 5.871], [4.124, 0.942, 9.3], [2.821, 2.162, 3.362], [8.163, 6.783, 4.803], [6.594, 10.866, 4.615], [7.309, 1.795, 9.81], [5.356, 2.645, 4.056], [4.128, 0.35, 5.687], [7.349, 8.922, 8.298], [5.373, 7.891, 10.697], [9.67, 8.761, 6.977], [1.616, 11.028, 10.894], [10.058, 3.011, 9.028], [6.183, 8.438, 5.118], [5.773, 0.022, 7.695], [4.999, 3.074, 10.014], [0.337, 3.672, 0.458], [0.177, 2.435, 3.482], [0.73, 6.169, 1.927], [2.556, 5.77, 0.272], [0.928, 7.702, 6.713], [7.396, 6.304, 2.148], [6.419, 1.726, 1.469], [3.294, 8.7, 4.331], [0.24, 9.086, 9.158], [3.616, 9.399, 8.996], [8.815, 1.533, 4.805], [7.585, 3.961, 4.775], [8.03, 8.64, 3.023], [3.591, 6.665, 7.101], [10.571, 9.353, 0.669], [1.423, 11.037, 2.994], [2.579, 3.428, 9.997], [8.889, 10.341, 9.944], [8.036, 8.015, 0.277], [2.088, 8.721, 1.605], [6.161, 10.65, 10.508], [4.756, 5.45, 9.467], [5.253, 8.425, 2.469], [10.291, 1.054, 0.361], [10.938, 2.69, 6.288], [2.432, 6.265, 4.903], [0.434, 6.043, 9.358], [8.373, 0.495, 7.402], [11.053, 8.324, 3.691], [5.033, 3.091, 7.375], [3.991, 0.965, 0.83], [4.213, 3.423, 1.515], [10.881, 0.393, 8.43], [2.095, 9.897, 6.674], [5.303, 5.939, 3.904], [7.282, 6.407, 9.442], [5.027, 5.833, 1.153], [7.113, 4.549, 0.15], [8.239, 3.139, 7.124], [9.75, 5.806, 0.298]]}}, "run_times": ["melt and quench on the learned potential PET-MAD-S 1.6 (with VASP's single points, to correct its pressure), 6 runs (97 to 103 atoms): 6,158 to 10,362 s each on 4 vCPUs (AMD EPYC, Intel Xeon).", "r²SCAN+rVV10 relaxation in VASP, 6 runs (97 to 103 atoms): 708 to 4,243 s each on 16 vCPUs (AMD EPYC, Intel Xeon).", "r²SCAN response to a field in VASP, 4 runs (97 to 103 atoms): 2,148 to 6,552 s each on 16 vCPUs (AMD EPYC, Intel Xeon).", "r²SCAN+rVV10 force constants in VASP, 4 runs (97 to 103 atoms): 773 to 2,411 s each on 16 vCPUs (AMD EPYC, Intel Xeon).", "r²SCAN+rVV10 elastic constants in VASP, 6 runs (97 to 103 atoms): 1,531 to 2,876 s each on 16 vCPUs (AMD EPYC, Intel Xeon).", "HSE06 levels in VASP, 4 runs (97 to 103 atoms): 350 to 638 s each on 16 vCPUs (AMD EPYC).", "r²SCAN optical spectrum in VASP, 4 runs (97 to 103 atoms): 831 to 1,897 s each on 16 vCPUs (AMD EPYC, Intel Xeon).", "r²SCAN response to a field in VASP (again, by damped steps, as the Born charges had missed their sum rule) (103 atoms): 3,616 s on 16 vCPUs (Intel Xeon)."]}